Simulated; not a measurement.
{"formula": "Cs2Cd2Se2S", "space_group": "C2/m", "property": "Bader charges", "method": {"name": "r²SCAN+rVV10, with Bader's analysis of the density", "program": "our DFT code", "known_error": "In our tests on over 100 crystals, our DFT code's and VASP's mean charges of an element differed by 0.01 e in the median, and by about 0.3 e at most, in perchlorates, where our DFT code's match a calculation with all the electrons."}, "notes": ["A Bader charge is not an oxidation state: in a salt it's usually smaller, and in an alloy it also counts how the atoms share the space.", "Our own script averages the atoms' charges, and gives any maximum of the density on a bond between two like atoms of a non-metal or metalloid to those atoms.", "The remaining notes are on the crystal's structure and ground state.", "The gap in r²SCAN+rVV10 is typically 20 to 30% too narrow, by our tests."], "values": {"mean_charges_e": {"Cs": 0.79, "Cd": 0.79, "Se": -1.0, "S": -1.17}, "mean_basin_volumes_Å3": {"Cs": 38.7, "Cd": 21.2, "Se": 38.6, "S": 32.2}}, "structure": {"cell": {"a": 14.252, "b": 4.4, "c": 8.711, "beta": 122.62}, "sites": [["Cs", "4i", 0.4371, 0, 0.6627], ["Cd", "4i", 0.1932, 0, 0.0742], ["Se", "4i", 0.1876, 0, 0.7515], ["S", "2a", 0, 0, 0]], "relaxed_in": "r²SCAN+rVV10", "starting_structure": "a calculated one from the Alexandria database"}, "ground_state": {"method": "r²SCAN+rVV10", "program": "our DFT code", "energy_above_hull_meV_per_atom": 19, "magnetic_order": "none"}, "run_times": {"this_property": ["Our DFT code, r²SCAN+rVV10 single point with Bader charges (7 atoms, 189 k-points): 24 s on 4 vCPUs (AMD EPYC)."]}}